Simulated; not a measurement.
{"material": "amorphous Sn₁₀Si₅S₈₅", "nominal_atomic_percent": {"S": 85.0, "Si": 5.0, "Sn": 10.0}, "how_its_cells_were_made": "A learned potential (a NEP) cooled 6 melts of about 100 atoms (starting temperature 1200 K) at 0.7 K/ps, under 0.3 GPa, and another, PET-MAD, annealed them. VASP, in r²SCAN+rVV10 without spin, then relaxed each glass's atoms and volume at 0 K. The melts were cooled under a load, which was chosen to bring six trial glasses near their measured densities. So fast a quench leaves more disorder than a real glass has, and the composition may really crystallise or unmix.", "cell": "Number 6 of 6. One cell's values scatter about the glass's.", "atoms_in_the_cell": {"S": 85, "Si": 5, "Sn": 10}, "structure": {"method": "A learned potential's quench, last relaxed in r²SCAN+rVV10 by our DFT code.", "cubic_cell_side_angstrom": 13.898, "positions_angstrom": {"S": [[10.5, 3.78, 13.33], [8.59, 10.78, 4.4], [7.7, 10.81, 10.13], [7.72, 6.53, 5.5], [5.25, 6.24, 7.93], [3.6, 11.98, 10.86], [4.05, 1.85, 6.07], [13.89, 1.29, 5.33], [7.36, 0.51, 12.54], [4.6, 13.01, 7.7], [0.65, 11.36, 0.06], [4.18, 9.83, 7.01], [1.76, 4.96, 11.05], [4.82, 3.39, 1.71], [0.91, 10.53, 3.8], [11.19, 8.88, 13.8], [11.62, 2.6, 7.8], [12.41, 11.0, 10.95], [5.8, 7.27, 9.64], [11.06, 2.9, 4.44], [2.26, 2.11, 9.04], [10.39, 1.11, 11.21], [3.83, 13.3, 0.59], [6.9, 13.02, 1.99], [9.42, 9.43, 3.09], [7.78, 8.38, 6.41], [13.03, 4.1, 8.26], [0.37, 4.52, 0.32], [12.29, 11.95, 2.37], [10.71, 2.27, 0.73], [10.73, 12.64, 1.21], [3.64, 11.74, 6.4], [3.77, 12.35, 2.39], [9.51, 6.09, 4.63], [11.93, 8.75, 5.47], [6.54, 13.3, 7.07], [12.04, 13.06, 7.75], [10.43, 3.47, 6.39], [5.72, 11.51, 2.63], [5.88, 2.12, 10.06], [10.92, 6.94, 8.24], [1.2, 7.52, 4.85], [0.06, 13.66, 8.15], [0.65, 6.78, 7.96], [3.95, 3.79, 5.29], [8.81, 1.85, 1.43], [7.59, 10.49, 13.42], [12.33, 5.99, 11.77], [9.95, 5.37, 9.2], [0.82, 8.78, 11.28], [9.25, 6.04, 2.5], [6.41, 0.7, 3.24], [3.01, 2.65, 2.39], [0.01, 0.63, 0.93], [4.02, 8.69, 3.16], [3.2, 9.4, 8.78], [13.52, 2.54, 11.46], [8.27, 9.58, 11.67], [5.05, 5.33, 2.19], [0.41, 10.24, 7.23], [6.95, 9.79, 5.13], [4.34, 9.43, 13.49], [1.47, 8.1, 1.24], [6.95, 5.94, 10.73], [7.28, 3.45, 5.06], [11.15, 6.08, 1.8], [2.98, 1.88, 12.35], [1.98, 4.15, 5.51], [9.6, 2.87, 11.55], [0.93, 13.65, 6.27], [9.23, 11.97, 9.33], [11.52, 9.51, 9.81], [0.07, 13.21, 13.25], [0.48, 10.63, 10.51], [9.43, 11.19, 7.44], [11.68, 11.98, 4.32], [9.14, 13.55, 12.3], [7.34, 2.76, 8.73], [4.39, 10.18, 10.25], [4.22, 4.63, 8.63], [9.17, 0.18, 5.6], [8.95, 6.35, 10.73], [4.69, 6.47, 0.45], [6.28, 0.26, 10.75], [11.93, 7.99, 1.6]], "Si": [[3.6, 8.18, 1.12], [1.89, 8.72, 3.24], [1.69, 2.78, 10.92], [0.11, 9.29, 5.37], [13.85, 4.56, 12.15]], "Sn": [[8.58, 1.79, 3.86], [11.84, 10.43, 7.36], [1.8, 4.38, 7.99], [12.53, 5.88, 6.35], [2.98, 11.42, 13.19], [11.6, 0.34, 5.36], [13.11, 7.4, 9.89], [1.63, 2.4, 0.4], [6.42, 1.83, 6.66], [9.61, 10.49, 0.91]]}}, "density": {"method": "The volume that VASP's r²SCAN+rVV10 gave after the learned potential's quench.", "known_error": "It was about 4% under the measured density in 32 chalcogenide glasses and films.", "g_per_cm3": 2.51}, "thermal_conductivity": {"method": "Calculated by the harmonic theory of Allen and Feldman, in r²SCAN+rVV10 without spin, by our plane-wave PAW DFT code. That relaxed the cell's atoms again at its volume, to 0.003 eV/Å, and found its force constants by perturbation theory, at 300 eV and Γ. They were interpolated to 4×4×4 wavevectors, with the long-ranged forces of the Born charges. A mode's diffusivity sums its couplings to the others by the heat flux, and we gave that sum's delta function a Gaussian's standard deviation of 0.65 meV, which is four spacings of the lower half of the modes. The modes have Bose–Einstein statistics, and the structure is frozen at every temperature. Anharmonicity, the long free paths of sound waves, any electrons' heat and a film's interfaces are left out.", "known_error": "It usually reads low, and it failed its check on changes. For about 35 chalcogenide glasses and films at room temperature, it gave a median of about 0.75 of the measured value, and 0.6 to 1.15 for eight in ten. Most bulk selenides read about 0.7, as did Ge₂Sb₂Te₅, the best-measured film, while one laboratory's films and two Te-rich glasses mostly read high. It followed the changes among bulk Ge–Ga–Se glasses, but among like tellurides it did worse than assuming none. Other temperatures are unchecked, and many such glasses soften or crystallise below 600 K.", "at_300_k_w_per_m_k": 0.154, "along_x_y_and_z_at_300_k_w_per_m_k": [0.133, 0.167, 0.163], "by_temperature_w_per_m_k": {"100 K": 0.135, "150 K": 0.145, "200 K": 0.15, "250 K": 0.153, "300 K": 0.154, "400 K": 0.156, "500 K": 0.157, "600 K": 0.157}}, "dielectric_response": {"method": "Perturbation theory in r²SCAN+rVV10 by our DFT code, on one shifted k-point, with the ions' part from the harmonic modes at Γ. One soft mode can dominate that part in a cell.", "known_error": "These weren't checked against measurements, and defect levels in a quenched cell's gap can inflate them. In 99 chalcogenide cells the electronic constant was a median 6% above that of a method in VASP, and the static one 9%.", "electronic_dielectric_constant": 5.5, "static_dielectric_constant": 7.7, "mean_born_charges_e": {"S": -0.51, "Si": 2.47, "Sn": 3.11}}, "run_times": ["r²SCAN+rVV10 relaxation, perturbation theory with a field and Allen–Feldman sums in our DFT code (100 atoms): 453 s on 16 vCPUs (AMD EPYC)."]}